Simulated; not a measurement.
{"step": "RuCp2* → Ru(Cp)* + (Cp)*", "abbreviations": {"Cp": "cyclopentadienyl, C5H5"}, "face": "CsCl-type RuSi(110)", "about": "Part of a network of reactions for the thermal atomic layer deposition of RuSi on itself. The slab was cut from the crystal at rev-vdW-DF2's lattice (a = 2.931 Å), and is 6.3 Å thick, with its lowest 50% of atoms held and Ru and Si outermost. In rev-vdW-DF2 it had the lowest surface energy of 8 endings of 5 low-index faces that aren't polar, each in its smallest cell, at chemical potentials midway between those of the film's equilibria with its two neighbouring solids. In rev-vdW-DF2's tests of this slab with Cl, CO and an adatom, a finer k-mesh than the energies' moved an energy of adsorption by up to 0.03 eV (1.5%), a wider cell (where the site was the same) by 0.02 eV (1.1%), and more held layers by 0.04 eV (2.2%), where the percentages are of those energies' mean size. The film is taken to be this form of the crystal, though it may grow in another, or be amorphous.", "method": "Plane-wave PAW DFT in our DFT code. rev-vdW-DF2 made the structures and vibrations, from starts that learned potentials proposed, and r²SCAN+rVV10, optB88-vdW and RPBE are single points on those structures. optB88-vdW is close kin to rev-vdW-DF2, so their agreement shows little, and RPBE has no dispersion, so it binds large fragments too weakly. A star marks what is adsorbed. Each fragment is alone in its cell on a clean face, where a film that grows is crowded and rough. Energies are electronic, with no zero-point energy unless they say so. The slab is Ru56Si56, with its lowest 56 atoms held, in a cell of 1.70 nm² by 27.5 Å, with a dipole correction. Its k-mesh is 2×2 shifted for structures and 3×3 for energies, which are extrapolated from a Gaussian smearing of 0.2 eV. Each energy had a search for lower electronic states. rev-vdW-DF2's also tested for a magnet, and the other methods have spin only where it found one. Wavenumbers are with the slab held still, so by the reduced mass the stretch of a bond to one of its atoms is too low, by up to about half where that atom is much the lighter. Reactants and products are each at their lowest found, and apart, from runs that aren't among those timed here. For a metal complex that any cycle doses, a whole silane, H2, O2, O3 and N2O, that is only among the forms in which it lands from the gas. Free molecules and solids were relaxed in rev-vdW-DF2 too, in cells and meshes of their own, and each method has one cutoff for them and the slab. Atoms count as bonded within 1.22 times the sum of their covalent radii plus 0.1 Å, and hollows of different stacking aren't told apart.", "search": "The learned potential PET-MAD began 32 scans, and refined the lowest, which it also tried at 24 other places. Another learned potential climbed from 32 copies of the lowest tops. DFT tried 3 of the lowest paths, and a lower one may exist. Moves between sites and conformers are taken to be faster than the step. One calculator jumped between all these structures, which is the likely cause of any warning on its trajectory's energy.", "known_errors": ["Against 15 barriers of small molecules on Ru, Rh, Ir and NiAl, derived from measurements (three are those of functionals that match molecular beams, one of them RPBE), the mean absolute error was 0.41 eV (46% of the mean size) in rev-vdW-DF2, 0.50 (55%) in r²SCAN+rVV10, 0.35 (39%) in optB88-vdW and 0.16 (18%) in RPBE. On average rev-vdW-DF2 put the 7 from the gas 0.56 eV (77%) too low, the 5 splittings on the surface 0.29 eV (31%) too low and the 3 recombinations 0.28 eV (22%) too high. In rev-vdW-DF2, 29 differences between them of over 0.2 eV (0.87 on average) were 58% off, and 86% had the right sign. So rev-vdW-DF2 missed our pass mark (0.2 eV and 25%, with differences under 50% off and 85% right in sign). RPBE met it. Trends between faces are barely tested. No measured case had a halogen, a precursor or a large ligand, or was on Mo or a silicide.", "In all 26 whole reactions that were checked against tabulated enthalpies (of metal halides, carbonyls and RuO₄), all four methods put the way from the gaseous precursor to the film too far uphill, by a mean 1.6 to 1.9 eV a molecule (47% to 57% of the mean size). Their spread doesn't show this error, and how it's shared among the steps is unknown.", "A random 162 steps were searched again on PET-MAD alone, about three times as hard and from another seed. In rev-vdW-DF2 its top was over 0.1 eV lower (about 14% of a typical barrier) in 24, and that much higher in 11. Only 10 of the lower ones were converged saddles that lead to the products, and those were at most 0.5 eV lower.", "As a test of the program alone, VASP made r²SCAN+rVV10 single points on the same structures for 1099 steps of smaller fragments without spin. Its barriers differed from our DFT code's by a mean 0.004 eV (0.6% of their mean size), and by at most 0.03."], "outcome": "The top is a saddle that was converged on DFT's forces, with a negative curvature along its mode. DFT relaxations from its two sides gave the structures before and after it. Those could stop at 0.05 eV/Å, so either may be a shelf and no true minimum. The saddle's mode hardly changes the reacting Ru–C distance, so it's mainly another motion, such as a turn, a slide or an approach to the slab.", "top_above_the_reactants_eV": {"r²SCAN+rVV10": 2.26, "optB88-vdW": 2.17, "RPBE": 2.66}, "top_above_the_free_molecule_eV": {"r²SCAN+rVV10": 1.54, "optB88-vdW": 1.52, "RPBE": 3.08, "signs": "agree"}, "reaction_energy_eV": {"rev-vdW-DF2": -0.91, "r²SCAN+rVV10": -0.93, "optB88-vdW": -0.81, "RPBE": -0.01, "range": "0.92 eV, 138% of their mean size (0.12 eV without RPBE)", "signs": "too near zero to tell"}, "rates": {"about": "By transition-state theory, at kT/h over the highest in free energy of the top and the two sides, with no tunnelling, diffusion or count of equivalent paths. Where two fragments meet, a constant is per site, and is to be multiplied by both coverages. The adsorbate's atoms vibrate harmonically on a rigid slab, with imaginary modes and those under 50 cm⁻¹ raised to that, which understates the entropy of what is loosely bound.", "°C": [200, 300, 400], "forward": {"rev-vdW-DF2_zero_point_change_to_the_top_eV": -0.13, "rev-vdW-DF2_prefactor_over_the_top_at_300_°C_per_s": "5.3e+12", "log10_rate_constant_per_s": {"rev-vdW-DF2": [-9.0, -5.1, -2.4], "r²SCAN+rVV10": [-10.0, -6.0, -3.2], "optB88-vdW": [-9.1, -5.2, -2.5], "RPBE": [-14.3, -9.5, -6.2], "range": [5.3, 4.4, 3.8], "range_without_RPBE": [1.0, 0.9, 0.8]}}, "backward": {"rev-vdW-DF2_zero_point_change_to_the_top_eV": -0.09, "rev-vdW-DF2_prefactor_over_the_top_at_300_°C_per_s": "4.7e+13", "log10_rate_constant_per_s": {"rev-vdW-DF2": [-18.2, -12.6, -8.6], "r²SCAN+rVV10": [-19.4, -13.6, -9.5], "optB88-vdW": [-17.2, -11.7, -7.9], "RPBE": [-13.9, -9.0, -5.6], "range": [5.5, 4.6, 3.9], "range_without_RPBE": [2.2, 1.9, 1.6]}}, "from_the_gas": {"about": "Of an ideal gas that is trapped at every collision, and then either leaves or takes this step, on 15 sites a nm².", "collisions_per_site_and_s_at_10_Pa": [5300.0, 4800.0, 4500.0], "log10_chance_per_collision": {"rev-vdW-DF2": [-19.6, -16.6, -14.5], "r²SCAN+rVV10": [-19.1, -16.2, -14.2], "optB88-vdW": [-18.9, -16.0, -14.0], "RPBE": [-35.5, -29.8, -25.7], "range": [16.6, 13.8, 11.7], "range_without_RPBE": [0.7, 0.6, 0.5]}}}, "in_rev-vdW-DF2": {"apart": {"RuCp2*": "no bond to the slab", "Ru(Cp)*": "Ru to 2 Ru and 2 Si", "(Cp)*": "C to 1 Ru (×4); C to 1 Si"}, "along_the_path": {"before": {"eV_against_the_top_on_the_structures_mesh": -2.13, "parting_Ru1–C2_Å": 2.19, "bonded": "no bond to the slab"}, "top": {"eV_against_the_top_on_the_structures_mesh": 0.0, "parting_Ru1–C2_Å": 2.31, "bonded": "C to 1 Ru (×2)"}, "after": {"eV_against_the_top_on_the_structures_mesh": -2.46, "parting_Ru1–C2_Å": 4.33, "bonded": "Ru to 2 Ru and 1 Si; C to 1 Ru (×2)"}}, "at_the_top": {"bonds_to_the_slab_Å": {"C2–Ru(s)": [2.31], "C10–Ru(s)": [2.31]}, "own_bonds_Å": {"Ru1–C2": 2.31, "C2–C4": 1.44, "C4–C6": 1.4, "C6–C8": 1.4, "Ru1–C10": 2.31, "C2–C10": 1.49, "C8–C10": 1.44, "Ru1–C12": 2.13, "Ru1–C14": 2.13, "C12–C14": 1.44, "Ru1–C16": 2.13, "C14–C16": 1.43, "Ru1–C18": 2.13, "C16–C18": 1.44, "Ru1–C20": 2.13, "C12–C20": 1.43, "C18–C20": 1.44}, "bader_charge_e": 0.1, "bader_charges_e": {"Ru1": 0.55, "C2": -0.26, "C4": -0.04, "C6": -0.04, "C8": -0.04, "C10": -0.26, "C12": -0.08, "C14": -0.08, "C16": -0.09, "C18": -0.08, "C20": -0.09}, "work_function_eV": {"clean": 5.13, "with_it": 4.02}, "d_band_centre_of_the_bonded_atoms_when_clean_eV": -1.32, "largest_move_of_a_slab_atom_Å": 0.15, "wavenumbers_cm-1": "122i 32 42 55 61 64 92 95 127 144 212 360 415 419 419 527 543 553 565 636 650 732 778 792 796 811 821 823 831 838 875 876 880 960 969 977 987 1026 1035 1038 1051 1075 1094 1218 1237 1270 1305 1339 1339 1384 1386 1392 1413 2644 2649 3107 3112 3116 3122 3125 3139 3140 3145"}}, "notes": ["RuCp2* is taken as it lands from the gas, with no full bond from its Ru to the slab. A form with one may be much lower, and may be the one in which it lands on another face.", "Whatever has over nine atoms other than H is in a wider cell than the rest. Each energy is taken against its own cell's clean slab.", "In RPBE the reactant lies above the free molecule at this structure, so that method's rates here mean little."], "run_times": ["a search for a fragment's poses with the learned potential PET-MAD (133 atoms): 946 s on 16 vCPUs (AMD EPYC).", "a search for a step's saddles with the learned potential PET-MAD (133 atoms): 2,885 s on 16 vCPUs (AMD EPYC).", "rev-vdW-DF2 search for a saddle and its ends in our DFT code, with the learned potential PET-MAD choosing the steps (133 atoms): 3,032 s on 16 vCPUs (AMD EPYC).", "rev-vdW-DF2 relaxation of a slab in our DFT code (112 atoms): 51 s on 16 vCPUs (AMD EPYC).", "rev-vdW-DF2 single point on a slab in our DFT code, with a search for lower electronic states, 3 runs (112 to 133 atoms): 35 to 2,032 s each on 16 vCPUs (AMD EPYC, Intel Xeon).", "r²SCAN+rVV10 single point on a slab in our DFT code, with a search for lower electronic states, 2 runs (112 to 133 atoms): 280 to 290 s each on 16 vCPUs (AMD EPYC).", "optB88-vdW single point on a slab in our DFT code, with a search for lower electronic states, 2 runs (112 to 133 atoms): 90 to 97 s each on 16 vCPUs (AMD EPYC).", "RPBE single point on a slab in our DFT code, with a search for lower electronic states, 2 runs (112 to 133 atoms): 56 to 111 s each on 16 vCPUs (AMD EPYC, Intel Xeon).", "searches for saddles and their ends with a learned potential, and not DFT (133 atoms): 43 s on one shared H100.", "rev-vdW-DF2 force constants of an adsorbate by finite differences in our DFT code, 4 runs (133 atoms): 768 to 3,287 s each on 16 vCPUs (AMD EPYC, Intel Xeon)."]}